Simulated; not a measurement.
{"property": "core-level binding energies and their shifts (XPS)", "surface": "amorphous Al₂O₃ with 7.2 OH per nm²", "species": "NbCl5 (niobium pentachloride), adsorbed whole. Its Nb is bonded to 1 O of the surface. It accepts 3 hydrogen bonds.", "series": ["Core levels after adsorption of the compounds MCl5 on amorphous Al₂O₃ with 7.2 OH per nm², changing the central atom M", "Core levels after adsorption of NbCl5 on hydroxylated amorphous oxides, changing the oxide"], "slab": "The slab was cut from a glass that the learned potential PET-MAD-S 1.6 quenched from the melt, and that r²SCAN+rVV10 relaxed to zero stress. Its lower part is held, and carries three split water molecules. That potential placed the water, and annealed the slab, and r²SCAN+rVV10 then chose among several forms. Here its cell has 36 Al, 61 O, 14 H, Nb and 5 Cl in all, on 1.11 nm², which makes 0.90 of the added species per nm². This is one patch of 1.1 nm² of one glass, whose sites differ from each other and from other patches'. The clean face is metastable, as a rearranged form of a slab of 111 atoms lies about 1.0 eV lower in r²SCAN+rVV10.", "definition": "A binding energy is the energy that takes one electron out of that atom's core shell, with the other electrons relaxed and the nuclei held, as in the main line of an X-ray photoelectron spectrum (XPS). It counts from the clean face's vacuum level, with the substrate's own lines held where they are on the clean face, as spectra are aligned in practice. A measured spectrum counts from the sample's Fermi level, and so lies several eV lower, so it's the distances between the lines here, the substrate's included, that compare with one. A shift is this line less the other, so that a positive one is a higher binding energy. Its initial-state part is the change in the depth of the shell's Kohn–Sham level without a hole, and its final-state part is the rest, which is negative where the hole is better screened. Satellites, multiplets and vibrations are left out.", "method": "Plane-wave PAW DFT in VASP 6.6.1, in r²SCAN, HSE06 and PBEsol, all on that one structure, with a cutoff of 450 eV, real-space projectors, Gaussian smearing of 0.05 eV, the Γ point, and the Coulomb kernel cut off across the vacuum. The PAW files are Al_GW, O, H, Nb_sv and Cl_GW. Each energy is the difference of two self-consistent total energies, with and without the hole (ΔSCF). The hole is spherical and has no spin, and the rest of the core is frozen. The runs have no spin. The electron leaves the slab. Our own classical correction turns the thin slab, with a hole in every cell, into a thick solid with one hole. It treats the hole as a charge in a layered dielectric (after Komsa and Pasquarello, Phys. Rev. Lett. 110, 095505, 2013), whose permittivity is the slab's own answer to a field in r²SCAN. With a hole the bands' fillings are held, with few or no empty bands, so VASP's warnings of too few bands and of their order are expected. The energy is minimised until a step gains under 3 meV, or for at most 16 steps (twice, if those still gain over 30), in PBEsol from the ground state's orbitals, and then in each other functional from the last one's. That aims at the state which grows out of the ground state, though where the hole pulls an empty level down, electrons can drift into it. Charges are Bader's, from critic2, and count the hole's own. They're only a rough guide to a shift, since a hole makes its atom's basin swell, and the border between two atoms of one element moves easily. So a species' gain of Bader electrons overstates what the hole draws from the slab, most of all where its atom is bonded to the surface. A bond here is a distance within about 0.4 Å of the sum of two covalent radii.", "scale": "The calculation gives only differences, so each functional is made to match one measured line of each element, which no shift depends on: Nb 3d5/2 at 202.3 eV from the Fermi level in niobium (as given by the X-Ray Data Booklet), with HSE06 made to match r²SCAN on NbCl5 gas instead; Cl 2p3/2 at 207.39 eV in HCl gas (as given by Beach, 1985); O 1s at 539.9 eV in H2O gas (as given by Ozaki et al., 2016); Al 2p3/2 at 72.7 eV from the Fermi level in aluminium (as given by Preobrajenski et al., 2021), with HSE06 made to match r²SCAN on AlCl3 gas instead. ", "known_errors": "Our lab check was on OH, water and small molecules on oxides, half of them on TiO₂. r²SCAN missed 14 measured shifts between two lines of one element in one sample by 0.30 eV on average, or 11% of their mean size (HSE06 by 0.31 eV and PBEsol by 0.29 eV), and by 1.1 at most, and had the right sign in 14 of the 14 of 0.2 eV or more. It missed 4 distances between lines of unlike elements by 0.34 eV on average, or 0.16% (HSE06 by 0.26 eV and PBEsol by 0.53 eV), and by 0.5 at most. That met our own marks. It had no case like this one, with such a species on this sort of substrate, so these values' errors may be larger. A transition metal's own line in a compound is less sure: r²SCAN missed 6 measured shifts of Ti, Cr, Fe and Co between gases by 0.45 eV on average, or 18% (HSE06 by 0.30 eV). The scale of Nb and Al is set in a metallic crystal, and carries over to other materials less well. On such scales r²SCAN's binding energies of gases were off from measurements by -0.1 to +0.1 eV for Sn, -1.2 to -0.3 eV for Ti, -1.1 to -0.3 eV for Cr, +0.3 to +0.4 eV for Fe and +0.2 to +0.9 eV for Co (at most 0.3%), and no other element was tested. A distance between such a line and another element's has that error too, and shifts between like compounds should be surer. On the molecules by which we chose the PAW files, r²SCAN's shifts differed on average from those of all-electron PySCF, whose whole core relaxes, by 0.12 eV for Nb (5%; 2 molecules; 0.08 eV in the final-state part alone), 0.09 eV for Cl (3%; 7 molecules; 0.03 eV in the final-state part alone), 0.03 eV for O (2%; 8 molecules; 0.05 eV in the final-state part alone) and 0.15 eV for Al (6%; 6 molecules; 0.09 eV in the final-state part alone). In tests on a few insulators and semiconductors, a line moved by 0.03 eV on average and 0.16 at most with the holes twice as far apart, at the same coverage (21 holes, in PBEsol); by 0.03 eV on average and 0.10 at most with a thicker slab (9 holes, in PBEsol); by 0.01 eV on average and 0.08 at most with a finer k-mesh (15 holes, in PBEsol); by 0.03 eV on average and 0.13 at most with a cutoff of 600 eV and exact projectors (9 holes, in r²SCAN). Between our thin slabs of one compound, the distance of the substrate's own lines from each other varies by up to about 0.4 eV (0.7 in SrTiO₃). No shift of a surface species from a free molecule was checked against measurements, and such a one also has the error of the face's vacuum level. The lines are for this coverage, and include the field of the species in the other cells. In three PBEsol tests outside metals, a quarter of the coverage moved a line by 0.14 to 0.37 eV, or 14 to 27% of the species' change to the vacuum level. A line also depends on its structure: bonds 0.02 Å shorter moved one molecule's Hf 4f by 0.22 eV.", "substrate": {"about": "Its own lines are of a hole on one atom near the clean slab's middle, which is only 5 Å under its outermost atoms, moved by their initial-state shifts to the mean of that element's atoms there.", "binding_energy_eV": {"Al 2p3/2": {"r²SCAN": 79.2, "HSE06": 79.16, "PBEsol": 78.93}, "O 1s": {"r²SCAN": 536.03, "HSE06": 535.99, "PBEsol": 536.04}}, "standard_deviation_of_those_atoms'_levels_in_r²SCAN_eV": {"Al": 0.38, "O": 0.44}, "electronic_permittivity_in_the_slab's_middle_in_r²SCAN": 2.8, "change_of_the_vacuum_level_from_the_clean_face's_in_r²SCAN_eV": 0.81}, "lines": [{"line": "Nb 3d5/2", "atom": "Nb1", "which_is": "Nb in NbCl5, bonded to 5 Cl, and to O of the surface", "atoms_like_it_with_itself": 1, "bond_lengths_ang": {"Cl": [2.28, 2.33, 2.34, 2.37, 2.4], "surface O": [2.12]}, "height_over_the_clean_face's_outermost_heavy_atom_ang": 1.2, "rerun": "So r²SCAN and HSE06 were run again from r²SCAN's own ground state, which stops sooner, with less of that transfer, and those are the values here. Where a transfer is real, the first value may be the better one. PBEsol's correction for the images takes the new dipole too. At first r²SCAN gave 212.92 eV.", "doubt": "Its energy was slow to settle, probably as electrons drifted into a level that the hole pulls down. So every functional's value may include some or all of that transfer, and a measured line may be split, or lie higher. ", "binding_energy_eV": {"r²SCAN": 213.06, "HSE06": 213.19, "PBEsol": 212.36}, "shifts": [{"from": "free NbCl5's Nb bonded to 5 Cl", "eV": {"r²SCAN": -1.65, "HSE06": -1.52, "PBEsol": -1.77}, "initial-state_part_in_r²SCAN_eV": -0.6, "final-state_part_in_r²SCAN_eV": -1.05}], "in_r²SCAN": {"bader_charge_without_and_with_the_hole_e": [2.47, 2.2], "species'_gain_of_bader_electrons_with_the_hole": 0.3, "correction_for_the_hole's_images_already_included_eV": 3.11}}, {"line": "Cl 2p3/2", "atom": "Cl2", "which_is": "Cl in NbCl5, bonded to Nb", "atoms_like_it_with_itself": 5, "bond_lengths_ang": {"Nb": [2.33]}, "height_over_the_clean_face's_outermost_heavy_atom_ang": 2.3, "binding_energy_eV": {"r²SCAN": 204.05, "HSE06": 204.14, "PBEsol": 204.01}, "shifts": [{"from": "free NbCl5's Cl bonded to Nb (the mean of 5 such atoms, at 205.83 eV in r²SCAN, which lie from 205.43 to 206.10)", "eV": {"r²SCAN": -1.78, "HSE06": -1.74, "PBEsol": -1.83}, "initial-state_part_in_r²SCAN_eV": -0.99, "final-state_part_in_r²SCAN_eV": -0.79}], "in_r²SCAN": {"bader_charge_without_and_with_the_hole_e": [-0.51, 0.09], "species'_gain_of_bader_electrons_with_the_hole": 0.14, "range_of_the_like_atoms'_initial-state_shifts_from_this_one_eV": [-0.15, 0.24], "correction_for_the_hole's_images_already_included_eV": 3.2}}, {"line": "O 1s", "atom": "O3", "which_is": "surface O bonded to H and Al, and to Nb of the species", "atoms_like_it_with_itself": 1, "bond_lengths_ang": {"H": [0.96], "Al": [1.91], "species Nb": [2.12]}, "height_over_the_clean_face's_outermost_heavy_atom_ang": -0.5, "binding_energy_eV": {"r²SCAN": 537.37, "HSE06": 537.39, "PBEsol": 537.3}, "shifts": [{"from": "the substrate's own line", "eV": {"r²SCAN": 1.33, "HSE06": 1.4, "PBEsol": 1.26}, "initial-state_part_in_r²SCAN_eV": 1.27, "final-state_part_in_r²SCAN_eV": 0.06}], "in_r²SCAN": {"bader_charge_without_and_with_the_hole_e": [-1.41, -0.9], "correction_for_the_hole's_images_already_included_eV": 3.02}}], "agreement_of_the_functionals": {"shifts_whose_sign_they_agree_on": 3, "shifts_whose_sign_they_disagree_on": 0, "their_mean_span": "0.16 eV, or 10% of the shifts' mean size"}, "clean_face's_top_atoms'_binding_energies_in_r²SCAN_eV": ["O bonded to H and 2 Al, 1.3 Å deep: 537.32", "O bonded to H and 2 Al, 2.4 Å deep: 537.54", "O bonded to H and Al, 0.0 Å deep: 536.31", "O bonded to H and Al, 0.5 Å deep: 537.19", "O bonded to H and 3 Al, 2.9 Å deep: 537.35", "O bonded to 3 Al, 2.8 Å deep: 535.97", "O bonded to 3 Al, 2.8 Å deep: 536.76", "O bonded to 2 Al, 2.5 Å deep: 535.84"], "structure": {"about": "In Å, with z along the outward normal. The atoms with lines are numbered, and the rest of the species and the slab's nearest atoms follow.", "cell_ang": [[10.363, 0.0, 0.0], [-0.074, 10.699, 0.0], [0.0, 0.0, 25.0]], "atoms": ["Nb1 0.00 0.00 0.00", "Cl2 1.18 -1.68 1.10", "O3 0.42 -1.21 -1.69", "Cl 2.05 1.14 -0.50", "Cl -0.41 1.29 1.83", "Cl -2.02 -1.22 0.20", "Cl -1.04 1.35 -1.60", "H 0.80 -2.05 -1.40", "Al 0.17 -1.23 -3.58", "H 1.38 0.53 -2.61", "H -1.85 -1.34 -2.32", "O 1.26 0.31 -3.55", "H -3.98 -0.04 -0.96", "O -1.66 -1.53 -3.25", "O 0.82 -2.99 -3.59", "H -6.15 2.84 -1.35", "O -3.08 3.67 -1.13", "O -4.57 -0.19 -1.70", "O -3.75 2.08 -3.52", "H -4.46 -1.98 -2.13", "O -1.81 0.65 -4.94", "H -2.55 4.43 -0.87", "O -5.55 2.68 -2.08", "Al -2.38 2.33 -4.74"]}, "run_times": ["the ground state of a slab in VASP, in PBEsol and then r²SCAN and then HSE06, with its answer to a field (117 atoms): 1,196 s on 16 vCPUs (AMD EPYC).", "a core hole of a slab in VASP, in PBEsol and then r²SCAN and then HSE06, 3 runs (117 atoms): 545 to 1,100 s each on 16 vCPUs (AMD EPYC, Intel Xeon).", "a core hole of a slab in VASP, in r²SCAN and then HSE06 (117 atoms): 908 s on 16 vCPUs (AMD EPYC)."]}